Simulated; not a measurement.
{"formula": "HfNF", "space_group": "P2_1/c", "property": "phonon spectrum", "method": {"name": "harmonic phonons by finite displacements in r²SCAN", "program": "The DFT code for the forces and phonopy 4.13 for the interpolation, with our own scripts for the force constants and sums", "known_error": "In our tests of r²SCAN on insulators without moments, the highest optical frequency at Γ, without any longitudinal shift, was typically 1.3% from the measured one (91 crystals) and the entropy at 298 K 1.2% (62), with nine in ten within about 6 and 4%, but one soft polar mode was 30% too low."}, "notes": ["The force constants are from frozen waves at 8 distinct wavevectors, on a superlattice that is at least 10 Å across.", "The LO–TO splitting is from Born charges and ε∞ found by perturbation theory with r²SCAN.", "The optical frequencies at Γ are without the shift of the longitudinal modes.", "The sums over the modes are given whether or not the crystal survives to each temperature, and leave out anharmonicity and thermal expansion.", "An instability between the calculated wavevectors could be missed, as could a weak one to a uniform strain.", "The Debye temperature is that of a Debye spectrum with the same mean frequency, and can lie far from the usual one, which rests on the sound waves.", "The dispersion's lines are in the reciprocal axes of the conventional cell, and run from Γ up to the wave that doubles the primitive cell. A point with * is interpolated, which is least sure for the lowest branches, and can make a real mode imaginary. At ζ = 0 the longitudinal modes have their shift for that direction.", "Wavevectors q are in the reciprocal axes of the conventional cell.", "The values leave out spin–orbit coupling.", "The remaining notes are on the crystal's structure and ground state.", "The gap in r²SCAN is typically 20 to 30% too narrow, by our tests."], "values": {"has_imaginary_modes": false, "highest_frequency_cm-1": 854, "optical_frequencies_at_gamma_cm-1": [103, 112, 116, 120, 132, 139, 143, 172, 176, 223, 226, 234, 242, 247, 249, 268, 320, 322, 329, 369, 376, 416, 428, 447, 465, 478, 493, 494, 641, 702, 725, 838, 839], "highest_longitudinal_frequency_at_gamma_cm-1": 854, "frequencies_at_zone_boundary_cm-1": {"q = (1/2, 0, 0)": [30, 51, 97, 111, 112, 124, 125, 138, 149, 152, 171, 175, 190, 229, 234, 240, 247, 254, 255, 276, 346, 379, 380, 405, 428, 433, 457, 464, 493, 494, 518, 672, 702, 725, 837, 837], "q = (0, 1/2, 0)": [72, 72, 79, 79, 141, 141, 154, 154, 155, 155, 185, 185, 202, 202, 215, 215, 230, 230, 301, 301, 342, 342, 360, 360, 407, 407, 516, 516, 548, 548, 627, 627, 740, 740, 833, 833], "q = (0, 0, 1/2)": [74, 74, 78, 78, 137, 137, 146, 146, 152, 152, 197, 197, 208, 208, 217, 217, 232, 232, 295, 295, 338, 338, 361, 361, 394, 394, 514, 514, 551, 551, 608, 608, 788, 788, 804, 804], "q = (1/2, 1/2, 0)": [74, 74, 106, 106, 133, 133, 147, 147, 164, 164, 191, 191, 198, 198, 214, 214, 218, 218, 288, 288, 350, 350, 388, 388, 398, 398, 519, 519, 550, 550, 627, 627, 727, 727, 825, 825], "q = (1/2, 0, 1/2)": [88, 88, 102, 102, 137, 137, 147, 147, 160, 160, 190, 190, 201, 201, 211, 211, 221, 221, 289, 289, 343, 343, 384, 384, 401, 401, 506, 506, 558, 558, 608, 608, 776, 776, 797, 797], "q = (0, 1/2, 1/2)": [94, 94, 114, 114, 115, 115, 141, 141, 141, 141, 181, 181, 200, 200, 209, 209, 256, 256, 294, 294, 348, 348, 360, 360, 514, 514, 525, 525, 597, 597, 615, 615, 753, 753, 764, 764], "q = (1/2, 1/2, 1/2)": [99, 99, 110, 110, 119, 119, 120, 120, 143, 143, 185, 185, 195, 195, 225, 225, 260, 260, 282, 282, 367, 367, 382, 382, 508, 508, 521, 521, 598, 598, 614, 614, 753, 753, 754, 754]}, "dispersion_cm-1": {"(ζ, 0, 0)": {"ζ = 0": [0, 0, 0, 103, 112, 116, 120, 132, 139, 143, 172, 176, 223, 226, 234, 242, 247, 249, 277, 320, 322, 329, 376, 416, 428, 447, 465, 478, 492, 494, 510, 671, 702, 725, 838, 839], "ζ = 1/4*": [19, 34, 87, 104, 109, 116, 126, 126, 140, 147, 170, 176, 220, 225, 229, 242, 249, 250, 267, 294, 341, 342, 376, 426, 426, 438, 461, 468, 493, 494, 515, 671, 702, 726, 835, 841], "ζ = 1/2": [30, 51, 97, 111, 112, 124, 125, 138, 149, 152, 171, 175, 190, 229, 234, 240, 247, 254, 255, 276, 346, 379, 380, 405, 428, 433, 457, 464, 493, 494, 518, 672, 702, 725, 837, 837]}, "(0, ζ, 0)": {"ζ = 0": [0, 0, 0, 103, 112, 120, 132, 137, 143, 149, 172, 178, 223, 226, 234, 247, 248, 249, 268, 320, 322, 334, 369, 376, 428, 447, 448, 478, 493, 494, 641, 702, 720, 725, 839, 854], "ζ = 1/4*": [35, 39, 82, 110, 114, 126, 140, 146, 150, 152, 174, 184, 209, 213, 218, 229, 234, 260, 279, 315, 333, 340, 361, 370, 416, 424, 486, 501, 504, 530, 612, 700, 723, 730, 834, 846], "ζ = 1/2": [72, 72, 79, 79, 141, 141, 154, 154, 155, 155, 185, 185, 202, 202, 215, 215, 230, 230, 301, 301, 342, 342, 360, 360, 407, 407, 516, 516, 548, 548, 627, 627, 740, 740, 833, 833]}, "(0, 0, ζ)": {"ζ = 0": [0, 0, 0, 103, 116, 120, 132, 139, 139, 143, 172, 176, 223, 230, 234, 242, 247, 249, 269, 320, 322, 329, 369, 376, 416, 446, 447, 465, 478, 494, 637, 702, 725, 757, 838, 839], "ζ = 1/4*": [31, 39, 84, 109, 114, 122, 132, 136, 152, 167, 176, 178, 213, 216, 221, 229, 241, 251, 277, 312, 325, 342, 367, 368, 407, 408, 481, 493, 512, 517, 609, 678, 748, 772, 823, 830], "ζ = 1/2": [74, 74, 78, 78, 137, 137, 146, 146, 152, 152, 197, 197, 208, 208, 217, 217, 232, 232, 295, 295, 338, 338, 361, 361, 394, 394, 514, 514, 551, 551, 608, 608, 788, 788, 804, 804]}}, "density_of_states": {"bin_width_cm-1": 50, "percent_of_modes": [1, 7, 16, 11, 13, 7, 4, 8, 4, 4, 7, 3, 2, 2, 4, 3, 4, 0]}, "mean_frequency_cm-1": 340, "mean_frequency_by_element_cm-1": {"Hf": 164, "N": 588, "F": 267}, "debye_temperature_of_the_mean_frequency_K": 651, "widest_gap_cm-1": 0, "zero_point_energy_meV_per_atom": 63.2, "vibrational_free_energy_meV_per_atom": {"50 K": 63, "100 K": 61, "200 K": 50, "298 K": 32, "600 K": -61, "1000 K": -241}, "vibrational_entropy_J_per_K_mol_atoms": {"50 K": 1.5, "100 K": 5.8, "200 K": 14.5, "298 K": 21.6, "600 K": 36.7, "1000 K": 48.9}, "isochoric_heat_capacity_J_per_K_mol_atoms": {"50 K": 3.5, "100 K": 9.2, "200 K": 15.9, "298 K": 19.4, "600 K": 23.2, "1000 K": 24.3}, "isochoric_specific_heat_at_298_K_J_per_g_K": 0.276, "mean_on_site_force_constant_N_per_m": {"Hf": 366, "N": 308, "F": 94}, "rms_displacement_along_one_axis_at_298_K_Å": {"Hf": 0.059, "N": 0.069, "F": 0.103}, "rms_displacement_along_one_axis_at_0_K_Å": {"Hf": 0.027, "N": 0.049, "F": 0.064}, "rms_displacement_by_axis_at_298_K_Å": {"Hf": {"a": 0.059, "b": 0.058, "c": 0.061}, "N": {"a": 0.08, "b": 0.062, "c": 0.065}, "F": {"a": 0.082, "b": 0.111, "c": 0.116}}}, "structure": {"cell": {"a": 5.315, "b": 5.29, "c": 5.367, "beta": 99.92}, "sites": [["Hf", "4e", 0.1781, 0.0198, 0.2843], ["N", "4e", 0.0378, 0.747, 0.5086], ["F", "4e", 0.4518, 0.1658, 0.6632]], "relaxed_in": "r²SCAN", "starting_structure": "a calculated one, made by putting other elements into a structure from the Materials Project or the Crystallography Open Database and relaxing it with the learned potential PET-OMat"}, "ground_state": {"method": "r²SCAN", "program": "dft", "energy_above_hull_meV_per_atom": 0, "magnetic_order": "none"}, "notes_on_the_results": {"notes": ["The zone's boundary is listed only where a wave doubles the cell. The softest mode there has 92% of its kinetic energy on Hf, and moves the atoms mostly along c.", "The spectrum has no gap wider than 6 cm⁻¹."]}, "run_times": {"this_property": ["r²SCAN single point, 19 runs (12 atoms, 128 k-points): 21 to 36 s each on 4 vCPUs (AMD EPYC), summing to 9.7 min.", "r²SCAN single point, 63 runs (24 atoms): from 12 s (4×4×4 k-mesh) to 36 s (64 k-points) on 16 vCPUs, summing to 20 min.", "r²SCAN DFPT permittivity and Born charges with their ground state (12 atoms, 72 k-points, further k-points of its own for the field's response): 18 s on 16 vCPUs (AMD EPYC).", "phonopy, phonon spectrum and thermal properties from given force constants (12 atoms): 4 s on 4 vCPUs (AMD EPYC).", "phonopy, phonon density of states from given force constants (12 atoms): 3 s on 4 vCPUs (AMD EPYC).", "phonopy, phonon dispersion from given force constants (12 atoms): 2 s on 4 vCPUs (AMD EPYC).", "Together these used 6.1 vCPU-hours."]}}